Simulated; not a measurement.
{"formula": "PtSeS", "space_group": "P2_1/m", "property": "one free layer's structure and bands, and the energy to peel it off the crystal", "method": {"name": "r²SCAN+rVV10, with HSE06 for the gap that is marked so", "program": "dft", "known_error": "In our tests its exfoliation energies lay within the wide scatter of measurements for three crystals and 35% under the one measurement for a fourth, the gaps of 11 monolayers were on average a fifth narrower than tunnelling spectra give on a substrate (which itself narrows them), and the ionisation energies of three dichalcogenides were within 0.15 eV of the usual values on a substrate, so that with the narrow gaps their affinities came out 0.4 to 0.6 eV too large, while wide-gap BN's ionisation energy was 1.5 eV too small. Those tests were all without HSE06."}, "notes": ["Here k is in the reciprocal vectors of the layer's cell.", "The layer's other figures leave out spin–orbit coupling.", "The shortest contact between the crystal's layers is Se–Se.", "The layer was relaxed with about 14 Å of vacuum between its images, keeping its symmetry, and wasn't tested for distortions or unstable vibrations. Its cell is converged to about 0.3% by its stress, with any steps made between relaxations in fixed cells.", "The space group and the ground state are the bulk crystal's, as are the sizes of the errors in the later notes, though their warnings about the method hold for the layer too."], "caution": "Some of these results are doubtful; see the notes after them.", "structure": {"free_layer": {"layer_group_in_its_standard_setting": "p2_1/m11", "cell": {"a": 3.601, "b": 6.24, "gamma": 90.0}, "columns": ["element", "x", "y", "height_Å"], "atoms": [["Pt", 0.75, 0.2435, -0.008], ["Pt", 0.25, 0.7565, 0.008], ["Se", 0.75, 0.5836, -1.333], ["Se", 0.25, 0.4164, 1.333], ["S", 0.25, 0.0827, -1.243], ["S", 0.75, 0.9173, 1.243]], "relaxed_in": "r²SCAN+rVV10"}, "bulk_crystal": {"cell": {"a": 5.269, "b": 3.635, "c": 6.298, "beta": 90.3}, "sites": [["Pt", "2e", 0.0029, 0.25, 0.243], ["Se", "2e", 0.2472, 0.25, 0.5858], ["S", "2e", 0.7664, 0.25, 0.9174]], "relaxed_in": "r²SCAN+rVV10", "starting_structure": "a calculated one from the Alexandria database"}}, "values": {"exfoliation_energy_meV_per_Å2": 21.4, "exfoliation_energy_meV_per_atom": 82, "layer_band_gap_eV": 1.72, "layer_gap_is_direct": false, "layer_least_direct_gap_eV": 1.93, "layer_valence_top_at": "a point near k = (0.16, 0.48)", "layer_conduction_bottom_at": "a point 0.5 of the way from Γ to S", "layer_band_gap_hse06_eV": 2.29, "layer_band_gap_with_spin_orbit_eV": 1.69, "layer_ionisation_energy_eV": 6.2, "layer_electron_affinity_eV": 4.48, "layer_magnetic_order": "none", "layer_thickness_between_outermost_nuclei_Å": 2.67, "layer_strain_when_freed_percent": -0.9, "layer_spacing_in_the_crystal_Å": 5.27, "shortest_contact_between_layers_Å": 3.41}, "ground_state": {"method": "r²SCAN+rVV10", "program": "dft", "energy_above_hull_meV_per_atom": 8, "magnetic_order": "none"}, "notes_on_the_results": {"notes": ["Where the edges lie is less sure than the gap, since other valleys may come close.", "In HSE06, by the DFT code, at the same positions and without spin–orbit coupling, the layer's gap is 2.29 eV, indirect by 0.23 eV. The crystal's gap in HSE06 is 0.68 eV.", "In the DFT code's r²SCAN+rVV10, the layer's gap is 1.69 eV with spin–orbit coupling and 1.72 eV without.", "The remaining notes are on the crystal's structure and ground state.", "In r²SCAN+rVV10, a gap as narrow as this crystal's is often half the real one, or less."]}, "run_times": {"this_property": ["r²SCAN+rVV10 single point, 11 runs (6 atoms): from 11 s (16 k-points, cell with vacuum) to 32 s (315 k-points) on 4 vCPUs, summing to 3.8 min.", "r²SCAN+rVV10 single point (6 atoms, 315 k-points): 6 s on 16 vCPUs (AMD EPYC).", "r²SCAN+rVV10 relaxation in a fixed cell, 4 runs (6 atoms, 45 k-points, cell with vacuum): from 8 s (5 steps) to 10 s (6 steps) on 16 vCPUs, summing to 35 s.", "r²SCAN+rVV10 single point with band energies, 4 runs (6 atoms, 28 k-points, cell with vacuum): from 10 s (bands at 69 k-points) to 10 s (bands at 94 k-points) on 16 vCPUs (AMD EPYC), summing to 40 s.", "r²SCAN+rVV10 single point with band energies, 4 runs (6 atoms, 28 k-points, cell with vacuum): from 11 s (bands at 10 k-points) to 33 s (bands at 55 k-points) on 4 vCPUs, summing to 81 s.", "HSE06 single point with band energies, 2 runs (6 atoms): 18 s (144 k-points, bands at 8 k-points) and 23 s (30 k-points, bands at 9 k-points) on 16 vCPUs (AMD EPYC).", "HSE06 single point (6 atoms, 144 k-points): 16 s on 16 vCPUs (AMD EPYC).", "r²SCAN+rVV10+SOC single point with band energies (6 atoms, 16 k-points, bands at 17 k-points, cell with vacuum): 10 s on 16 vCPUs (AMD EPYC).", "Together these used 60 vCPU-minutes."]}}